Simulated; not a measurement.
{"formula": "In4As3P", "space_group": "Pmm2", "property": "point defect", "of": {"defect": "In vacancy", "site": ["In", "1a", 0, 0, 0]}, "method": {"name": "r²SCAN+rVV10 supercell at one k-point, searched from several starting structures in PBEsol, corrected for its size, and set against HSE06's band edges", "program": "VASP 6.6.1, with our DFT code for the band edges and the permittivity, and pydefect 0.10.1 for the correction", "known_error": "This sort of defect wasn't checked systematically, but donors' levels deeper than 0.1 eV were 0.4 eV from measured ones on average, and anion vacancies' 0.6 eV; formation energies were 0.5 eV off for Schottky and Frenkel pairs, nearly all in halides, and a like calculation of neutral oxygen vacancies was 0.8 eV off."}, "caution": "Some of these results are doubtful; see the notes after them.", "values": {"host_band_gap_eV": 0.64, "stable_charges": [1, -3], "further_charges_may_be_stable": true, "transition_levels": [{"charges": "+1/-3", "above_valence_band_eV": 0.56, "below_conduction_band_eV": 0.08}], "formation_energy_with_fermi_level_at_valence_band_top_eV": {"+1": 2.32, "-1": 3.66, "-2": 4.15, "-3": 4.54}, "formation_energy_with_fermi_level_in_mid_gap_eV": 2.64, "growth_for_these_energies": {"favours_the_defect": "most", "chemical_potentials_from_elements_at_0_K_eV": {"In": -0.7}, "in_equilibrium_with": ["elemental P", "solid InP from the Materials Project"]}, "opposite_growth": {"chemical_potentials_from_elements_at_0_K_eV": {"In": 0.0}, "in_equilibrium_with": ["elemental In"], "adds_to_formation_energy_eV": 0.71}, "capture_of_a_carrier": {"charge_before": -3, "captures": "hole", "zero_phonon_line_eV": 0.39, "relaxation_energy_eV": 0.09, "mean_phonon_energy_meV": null, "huang_rhys_factor": null, "classical_barrier_to_nonradiative_capture_eV": null, "emission_peak_if_radiative_eV": 0.3, "emission_width_at_300_K_eV": 0.16}}, "structure": {"cell": {"a": 4.264, "b": 8.531, "c": 6.032}, "sites": [["In", "1a", 0, 0, 0], ["In", "1b", 0, 0.5, 0.0151], ["In", "2h", 0.5, 0.2559, 0.4998], ["As", "1c", 0.5, 0, 0.2544], ["As", "2g", 0, 0.2536, 0.7538], ["P", "1d", 0.5, 0.5, 0.2532]], "relaxed_in": "r²SCAN+rVV10", "starting_structure": "a calculated one from the Materials Project"}, "ground_state": {"method": "r²SCAN+rVV10", "program": "our DFT code", "energy_above_hull_meV_per_atom": 2, "magnetic_order": "none"}, "notes_on_the_results": {"notes": ["Charges from +1 to −3 were calculated, in a supercell of 48 atoms whose images lie 10.4 Å apart. There, at one mean-value k-point, away from Γ, VASP relaxed 34 defect structures with PBEsol, and then, with r²SCAN+rVV10, the best at each charge that the defect held. A relaxation stops, often at its first step in the second functional, once it is predicted to gain under 4 meV more in the first or 8 meV in the second, and that gain is counted. One that runs out of steps may have up to 50 meV left. The size correction (after Kumagai and Oba) uses a static permittivity of 13.7 to 14.4 by axis, from our DFT code's perturbation theory with r²SCAN. That functional gives this crystal a direct gap of only 0.36 eV, so the permittivity is a rough one, from a coarse k-mesh that avoids the points of high symmetry. Of three sites it is on the one that is lowest at a charge of −3, by 0.15 and 0.26 eV in PBEsol. Its other charges were started only there, and on another site its levels may differ.", "Aligned by the mean electrostatic potential, HSE06's valence-band top lies 0.16 eV below r²SCAN+rVV10's, and its conduction-band bottom 0.15 eV above r²SCAN+rVV10's, whose gap is 0.33 eV with the supercell's settings. Unless it is said below, a deep level stays put while those edges move, so its depth changes by that edge's shift.", "The level (+1/−3) takes more than one electron at once (negative U), and there the charge 0 lies 0.08 eV higher by a hydrogen-like estimate, −1 lies 0.23 eV higher and −2 lies 0.17 eV higher.", "At a charge of −3, its 4 nearest As (at first 2.63 Å away) move about 0.45 Å inwards. At a charge of +1, one As atom nearby moves 2.5 Å, into the empty site, and then has 3 As at 2.50 Å.", "At a charge of −1 it or the atoms near it can rearrange, but the best such structure that was found misses being stable by 0.23 eV where it comes nearest: one As atom nearby moves 2.5 Å, into the empty site, and then has 3 As at 2.50 to 2.55 Å.", "These energies put the crystal 2 meV per atom above its competing phases of other formulas, which is within the functional's error, so it is taken as level with them, which narrows the chemical potentials' range or fixes them.", "At a charge of −3 the defect can capture a hole from the valence-band top, which frees 0.39 eV. The atoms then move, by 2.4 amu^½ Å in mass-weighted distance, and give 0.09 eV to phonons, so the emission peaks at 0.30 eV. Of that relaxation, 0.03 eV is the correction for the cell's size, mostly for the ions' polarisation beyond it. The motion and its forces are only those within the cell. They relax too little within the cell for the phonons' energy to be told from noise, but by a classical estimate the band is 0.16 eV wide at half its height at 300 K. As it came, that energy is 14 meV, for a Huang–Rhys factor of 6.5, which is only for information. The two states' parabolas cross 0.24 eV up, which is the classical barrier to capture without light. Any error in HSE06's gap passes into these energies. This capture is at the level (−2/−3), 0.39 eV above the valence-band top and 0.25 eV below the conduction-band bottom. That isn't among the levels above, since the state at a charge of −2 misses being stable by 0.17 eV where it comes nearest. In that state, with one unpaired electron and 43% of the atoms' spin on two As, its 4 nearest As (at first 2.63 Å away) move about 0.4 Å inwards. With so little relaxation the barrier can't be told from noise either. In our tests in GaN, this method's emission peaks were 0.15 to 0.9 eV too low.", "At a charge of −1 or above, the vacancy's holes can bond the anions around it in many ways. So further starting structures brought those anions together, or moved one towards the empty site. The most promising new structures, if any, were also relaxed in r²SCAN+rVV10, and count where it finds them clearly lower. A still lower one isn't ruled out. That near the conduction-band bottom, and at so high a charge, (+1/−3) may not lie in the gap at all, given the error of the correction for the cell's size.", "The size correction reaches 1.7 eV, so the energy at a charge of −3 is less sure. At a charge of +1 it has in effect become As on In's site beside a vacancy of As. No barrier to that change was calculated, so a plain vacancy may persist, with other levels. Only the nearest neighbours are listed, so longer bonds may be left out.", "The remaining notes are on the crystal's structure and ground state.", "In r²SCAN+rVV10, a gap as narrow as this crystal's is often half the real one, or less."]}, "run_times": {"this_property": ["Our DFT code, r²SCAN single point, 2 runs (8 atoms): 10 s (54 k-points) and 20 s (180 k-points) on 4 vCPUs (AMD EPYC).", "Our DFT code, r²SCAN single point with band energies (8 atoms, 108 k-points, bands at 135 k-points): 10 s on 16 vCPUs (AMD EPYC).", "Our DFT code, r²SCAN single point with band energies, 3 runs (8 atoms, 108 k-points): from 10 s (bands at 4 k-points) to 14 s (bands at 17 k-points) on 4 vCPUs (AMD EPYC), summing to 35 s.", "Our DFT code, HSE06 single point with band energies (8 atoms, 108 k-points, bands at 3 k-points): 2.3 min on 16 vCPUs (AMD EPYC).", "Our DFT code, r²SCAN DFPT permittivity and Born charges with their ground state (8 atoms, 54 k-points): 87 s on 16 vCPUs (AMD EPYC).", "Our DFT code, r²SCAN DFPT Γ-point phonons with their ground state (8 atoms, 54 k-points): 7.7 min on 16 vCPUs (AMD EPYC).", "pydefect, finite-size charge corrections, 36 runs: 2 to 4 s each on 4 vCPUs, summing to 88 s.", "Its runs, timed or not, include those on the perfect crystal, and any on an element, but not those behind its hull of competing phases."]}}